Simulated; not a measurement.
{"formula": "Ca2CuAu3Sn4", "space_group": "P-4m2", "property": "orbital make-up of the electronic states", "method": {"name": "r²SCAN, with Löwdin's projections of the states", "program": "our DFT code", "known_error": "In our tests on 61 crystals, our DFT code and VASP agreed within 0.05 eV on a centre and 1 point on a share nine times in ten, but another choice of orbitals often changes a share by 10 to 60% of itself, and typically moves a centre by 0.1 eV, or by 0.3 for an early metal's d and 0.7 for a metal's p."}, "notes": ["Our DFT code projects the states on free atoms' orbitals, made orthogonal by Löwdin's method, and our own script averages over energy, so counts and shares are approximate.", "A shell's centre is the mean energy of the middle 80% of its filled states, over all its element's atoms, and its marks are the means around their 10% and 90% points. Its count includes its share of the bonds, so a formally empty shell has one too.", "Energies are from the Fermi level, and states are counted down to −12 eV, or −17 for Sn 5s and Sn 5p. A shell may have gaps between its marks, so its centre is a mean and needn't be a level. Weight in a distant band can pull a mark far out, and the centre too.", "Densities of states are of both spins, and are converged to about 5%, except beside narrow peaks and in dips. Those at the Fermi level are averaged over about 0.1 eV, so beside a steep edge they take in its tail.", "The rest of the states lies in shells that aren't named, such as most elements' outer s, or in no orbital, as between the atoms. Most metals' empty p shells aren't projected on, so their neighbours' counts and shares take in part of that weight.", "The empty d shell of Ca is projected on for the shares, and not for the counts.", "The d shell of Ca is wide enough to take in part of the neighbours' states, so its weight at the Fermi level can be too high.", "These states are calculated without spin–orbit coupling, which would split Au 5d and Sn 5p."], "structure": {"cell": {"a": 4.502, "c": 11.582}, "sites": [["Ca", "2g", 0, 0.5, 0.2307], ["Cu", "1a", 0, 0, 0], ["Au", "1b", 0.5, 0.5, 0], ["Au", "2g", 0, 0.5, 0.6462], ["Sn", "1c", 0.5, 0.5, 0.5], ["Sn", "1d", 0, 0, 0.5], ["Sn", "2g", 0, 0.5, 0.8739]], "relaxed_in": "r²SCAN", "starting_structure": "a calculated one from the Alexandria database"}, "values": {"filled_shells": {"Cu 3d": {"electrons_per_atom": 9.8, "centre_eV": -2.94, "lower_mark_eV": -3.4, "upper_mark_eV": -2.2}, "Au 5d": {"electrons_per_atom": 9.7, "centre_eV": -5.16, "lower_mark_eV": -6.1, "upper_mark_eV": -3.7}, "Sn 5s": {"electrons_per_atom": 1.6, "centre_eV": -7.5, "lower_mark_eV": -10.0, "upper_mark_eV": -2.1}, "Sn 5p": {"electrons_per_atom": 3.2, "centre_eV": -3.08, "lower_mark_eV": -6.6, "upper_mark_eV": -0.5}}, "states_at_the_fermi_level_per_eV_per_atom": 0.35, "mean_states_per_eV_per_atom_in_ranges_from_the_fermi_level": {"−1.5 to 0 eV": 0.45, "−0.3 to 0 eV": 0.41, "0 to 0.3 eV": 0.33, "0 to 1.5 eV": 0.26}, "shares_at_the_fermi_level_percent": {"Sn 5p": 54, "Ca 3d": 15, "Au 5d": 8, "Sn 5s": 7, "Cu 3d": 4, "the rest": 12}, "states_at_the_fermi_level_per_eV_per_atom_of_its_element": {"Ca 3d": 0.27, "Cu 3d": 0.13, "Au 5d": 0.094, "Sn 5s": 0.061, "Sn 5p": 0.48}}, "ground_state": {"method": "r²SCAN", "program": "our DFT code", "energy_above_hull_meV_per_atom": 65, "magnetic_order": "none"}, "notes_on_the_results": {"notes": ["Within 1.5 eV of the Fermi level the density of states, per eV and atom and averaged over about 0.1 eV, is highest (0.49) at −1.05 eV. Within 1.5 eV of the Fermi level it is lowest (0.13) at +1.35 eV."]}, "run_times": {"this_property": ["Our DFT code, r²SCAN single point with density of states, 2 runs (10 atoms, 192 k-points, 1,350-point k-mesh for the density of states): 33 to 34 s each on 16 vCPUs (AMD EPYC).", "Of these, the runs added for the analysis of the shells (methods run: r²SCAN) used 9.1 vCPU-minutes.", "Of these, the runs added for the analysis of the Fermi level (methods run: r²SCAN) used 8.8 vCPU-minutes.", "A calculation may also rest on runs that weren't added for it."]}}